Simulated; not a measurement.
{"formula": "Co2VGa", "space_group": "Fm-3m", "property": "relaxed structure and ground state", "method": {"name": "r²SCAN", "program": "ABINIT 10.8.3", "in_general": "The crystal is relaxed with density functional theory in ABINIT, a plane-wave PAW code, using r²SCAN, a meta-GGA functional, with spin. DFT starts from a learned potential's guess (PET-MAD or PET-OMat) where that lies near the starting structure, and from the starting structure too where the guess goes far. A few collinear magnetic orders are tried wherever a moment survives, and the relaxation keeps the starting symmetry unless such an order lowers it. All this is at 0 K, for perfectly ordered crystals, without zero-point energy, spin–orbit coupling, a Hubbard U or long-range dispersion forces. ABINIT's PAW files are the JTH set, which was made with PBE.", "caveats": ["r²SCAN puts the magnetic metals Cr, Fe and Co too low in energy beside many of their compounds, so one that has been made can seem unstable, most of all where that element is among its competing phases. In our tests, the formation energies of CoSb, Co₂P, Zr₂Co, HfCo₂, FeGe, FeSi and Cr₃Si lay about 0.1 to 0.2 eV per atom above measured ones, but those of Pt's alloys with Cr or Fe (CrPt₃, FePt, FePt₃ and Fe₃Pt) lay about as far below."]}, "notes": ["r²SCAN puts the magnetic metals Cr, Fe and Co too low in energy beside many of their compounds, so one that has been made can seem unstable, most of all where that element is among its competing phases. In our tests, the formation energies of CoSb, Co₂P, Zr₂Co, HfCo₂, FeGe, FeSi and Cr₃Si lay about 0.1 to 0.2 eV per atom above measured ones, but those of Pt's alloys with Cr or Fe (CrPt₃, FePt, FePt₃ and Fe₃Pt) lay about as far below."], "values": {"volume_Å3_per_atom": 11.52, "density_g_per_cm3": 8.59, "formation_energy_eV_per_atom": -0.316, "band_gap_eV": 0.0, "magnetic_order": "ferromagnetic", "net_spin_moment_μB_per_formula_unit": 2.0, "largest_atomic_spin_moment_μB": 1.1}, "structure": {"cell": {"a": 5.692}, "sites": [["Co", "8c", 0.25, 0.25, 0.25], ["V", "4a", 0, 0, 0], ["Ga", "4b", 0.5, 0.5, 0.5]], "relaxed_in": "r²SCAN", "starting_structure": "a measured one from the Crystallography Open Database", "before_relaxation": {"space_group": "Fm-3m", "cell": {"a": 5.782}, "sites": [["Co", "8c", 0.25, 0.25, 0.25], ["V", "4a", 0, 0, 0], ["Ga", "4b", 0.5, 0.5, 0.5]]}}, "measured": ["Measured at an unlisted temperature: a = 5.782 Å (Dopovidi Akademii Nauk Ukrains'koi RSR, page 1329, 1962; COD 1524871). The relaxed volume is 4.6% smaller."], "notes_on_the_results": {"notes": ["Relaxed Co₂VGa: space group Fm-3m, 4 atoms in the primitive cell, 11.52 Å³ per atom, 8.59 g/cm³", "Neighbours: Co has 4 V at 2.46 Å, 4 Ga at 2.46 Å and 6 Co at 2.85 Å. V has 8 Co at 2.46 Å and 6 Ga at 2.85 Å. Ga has 8 Co at 2.46 Å and 6 V at 2.85 Å.", "Formation energy: −0.316 eV per atom, from ferromagnetic fcc Co (space group Fm-3m, lower in r²SCAN than its usual form), bcc V (space group Im-3m) and α-Ga (space group Cmce).", "Magnetism: ferromagnetic, with a net moment of 2.00 μB per formula unit (μ₀M = 0.506 T). The moments within atomic spheres, whose radii are about 0.4 of each atom's shortest bond and so grow with it, are Co 1.10 μB.", "This is the lowest state found from seven collinear starts. On the structure relaxed from parallel spins, rougher runs with fewer k-points give the states these energies in meV per Co, by the share of Co–Co pairs that are opposed: parallel, −336; 1/3 at 2.85 Å, −227; half at 2.85 Å, −221; no moments, 0. With the full k-points, the best other state lies 86 meV per Co higher. Relaxing this state failed or led to another, so its structure is not its own minimum.", "Band gap (r²SCAN): none, so it is a metal. Its electrons could fill whole bands, but these overlap the next by at least 0.82 eV. The density of states at the Fermi level, averaged over about 0.1 eV, is 0.28 per eV per atom. Its spin polarisation is 100%, in favour of the majority spin. It is a half-metal: the minority spin has a gap of 0.43 eV, with the Fermi level 0.18 eV above the gap's lower edge."]}, "run_times": {"this_calculation": ["ABINIT, r²SCAN single point, 13 runs: from 48 s (4 atoms, 8×8×8 k-mesh, light settings) to 2.2 h (8 atoms, 256 k-points, spin-polarised, light settings) on 16 vCPUs (AMD EPYC), summing to 7.6 h.", "The learned potential PET-OMat, finite-difference Hessian to precondition DFT's relaxation, 8 runs: from 7 s (8 atoms) to 12 s (4 atoms) on 4 vCPUs (AMD EPYC), summing to 66 s.", "ABINIT, r²SCAN relaxation, 11 runs: from 2.2 min (4 atoms, 432 k-points, 2 steps) to 99 min (8 atoms, 490 k-points, spin-polarised, 8 steps) on 16 vCPUs, summing to 5.4 h.", "ABINIT, r²SCAN single point with band energies, 2 runs (4 atoms, 13×13×13 k-mesh, spin-polarised): 6.3 min (bands at 108 k-points) and 8.8 min (bands at 96 k-points) on 16 vCPUs (AMD EPYC).", "Together these used 212 vCPU-hours."]}}